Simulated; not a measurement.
{"formula": "NiNb2O6", "space_group": "Pbcn", "property": "the band gap in LAK, TASK, mTASK or HLE17, semilocal stand-ins for a hybrid", "method": {"name": "a meta-GGA made for gaps, starting from the crystal as relaxed in r²SCAN+U (U = 2.4 eV on Ni)", "program": "VASP 6.6.1", "settings": {"functional": "HLE17"}, "run_in": "HLE17", "in_general": "Each meta-GGA is self-consistent on the ground state's structure and magnetic order, without spin–orbit coupling. Against measured gaps, our mean signed errors for s–p semiconductors and for insulators over 4.5 eV were: TASK +0.1 and −0.5 eV, mTASK +0.4 and +0.5, LAK −0.2 and −2.4, HLE17 −0.3 and −1.7, and r²SCAN −0.6 and −2.5. All were low for oxides with empty d shells, and TASK averaged −0.7 in oxides and fluorides. VASP gives the levels, and our own scripts find the band edges. Any check in GPAW calls Libxc through a wrapper of our own for LAK and HLE17, and makes some of its PAW files afresh.", "caveats": ["HLE17's authors scaled its exchange and correlation empirically, partly to match semiconductors' measured band gaps, and this crystal may have been among those used."]}, "values": {"band_gap_in_HLE17_in_eV": 2.39, "excess_of_the_least_direct_gap_over_the_band_gap_in_HLE17_in_eV": 0.03}, "structure": {"cell": {"a": 14.085, "b": 5.701, "c": 5.021}, "sites": [["Ni", "4c", 0, 0.1546, 0.25], ["Nb", "8d", 0.1589, 0.3173, 0.7456], ["O", "8d", 0.0787, 0.1155, 0.9109], ["O", "8d", 0.0945, 0.3929, 0.4214], ["O", "8d", 0.2442, 0.3763, 0.0751]], "relaxed_in": "r²SCAN+U (U = 2.4 eV on Ni)", "starting_structure": "a measured one from the Crystallography Open Database"}, "notes_on_the_results": {"notes": ["Band gap in HLE17, by VASP, on the structure and in the magnetic order that r²SCAN+U gave: 2.39 eV, indirect, from a point near k = (0, 0.33, 0.17) to a point near k = (0, 0, 0.17). Both edges belong to the minority spin. The least direct gap within one spin is 2.42 eV, at a point near k = (0, 0, 0.11). Here k is in the reciprocal axes of the conventional cell.", "Band gap in r²SCAN+U itself, by our DFT code in the ground state: 3.16 eV, from the top of the valence bands at a point near k = (0, 0.2, 0.28) in the majority spin to the bottom of the conduction bands at a point near k = (0, 0, 0.17) in the other.", "Moments within atomic spheres in HLE17: Ni 1.65 μB (r²SCAN+U has 1.70)."]}, "run_times": {"this_calculation": ["VASP, HLE17 ground state and band-edge search, including its r²SCAN start (36 atoms, 24 k-points, spin-polarised): 2.2 h on 16 vCPUs (AMD EPYC)."]}}